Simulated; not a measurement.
{"formula": "As2SeS2", "space_group": "P2_1/c", "property": "band gap", "method": {"name": "HSE06, without phonons or spin–orbit coupling, but for the values that name the coupling", "program": "dft", "known_error": "In our tests on 150 semiconductors to which it gave 1 to 4 eV, HSE06 missed the measured gap by 0.3 eV on average, and was up to about 1 eV too narrow in ionic ones."}, "notes": ["Coordinates of k are in the reciprocal axes of the conventional cell."], "caution": "The crystal's structure or ground state is in some doubt; see the notes after the results.", "structure": {"cell": {"a": 4.483, "b": 9.459, "c": 11.922, "beta": 107.48}, "sites": [["As", "4e", 0.053, 0.1288, 0.2786], ["As", "4e", 0.288, 0.673, 0.9832], ["Se", "4e", 0.1803, 0.0825, 0.6633], ["S", "4e", 0.0603, 0.7044, 0.5987], ["S", "4e", 0.3688, 0.6313, 0.3831]], "relaxed_in": "r²SCAN+rVV10", "starting_structure": "a calculated one from the Materials Project"}, "values": {"band_gap_eV": 1.79, "gap_type": "indirect", "valence_top_at": "zone-boundary point k = (0.5, 0, 0)", "conduction_bottom_at": "Γ", "least_direct_gap_eV": 1.92, "least_direct_gap_at": "Γ", "band_gap_with_spin_orbit_eV": 1.79}, "measured": ["Measured on As40S40Se20 (amorphous): optical gap 2.1 eV.", "Measured on As2S2Se (amorphous): optical gap 1.79 eV (298 K, photon energy where absorption coefficient is about 8 cm-1, optical transmission).", "Measured on As2S2Se (amorphous): optical gap 1.79 eV (298 K, glass; edge at 15% transmission, 0.178 cm thick (absorption about 8 cm-1), optical transmission)."], "ground_state": {"method": "r²SCAN+rVV10", "program": "dft", "energy_above_hull_meV_per_atom": 20, "band_gap_eV": 1.23, "magnetic_order": "none"}, "notes_on_the_results": {"notes": ["Spin–orbit coupling doesn't change the gap in r²SCAN on this structure, and so is taken not to change HSE06's.", "The remaining notes are on the crystal's structure and ground state.", "The crystal's relaxation moved far from the starting structure.", "The crystal lies 20 meV per atom above another structure of this formula, one from our own calculations in space group P2_1/c too but with its atoms arranged differently."]}, "run_times": {"this_property": ["HSE06 single point with band energies (20 atoms, 45 k-points, bands at 7 k-points): 38 s on 32 vCPUs (AMD EPYC).", "r²SCAN single point (20 atoms, 20 k-points): 13 s on 4 vCPUs (AMD EPYC).", "r²SCAN single point (20 atoms, 84 k-points): 14 s on 16 vCPUs (AMD EPYC).", "r²SCAN single point with band energies, 2 runs (20 atoms, 20 k-points): 9 s (bands at 19 k-points) and 15 s (bands at 63 k-points) on 16 vCPUs (AMD EPYC).", "r²SCAN+SOC single point with band energies (20 atoms, 20 k-points, with a search for the band edges over many further k-points): 28 s on 16 vCPUs (AMD EPYC).", "Together these used 39 vCPU-minutes.", "Of these, the runs added for a study of the band edges with spin–orbit coupling (methods run: r²SCAN, r²SCAN+SOC) used 18 vCPU-minutes.", "A calculation may also rest on runs that weren't added for it."]}}